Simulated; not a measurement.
{"material": "Ni(111) on ZrN(110) (rock salt structure)", "family": "metal films on conducting carbides and nitrides", "design": {"metal": "Ni(111)", "substrate": "ZrN(110)"}, "interface": "Ni(111) on ZrN(110) (rock salt structure)", "metal_structure": "fcc", "model": "A clean film on a clean face, at 0 K. It is strained to a common cell with at least six of its atoms to a layer, and never to a smaller one or a multiple of that, even where the two lattices match, so it usually meets the face at many different sites. The work of adhesion is the work to part them, or twice the metal's surface energy if that is less. The contact angle follows from it by the Young–Dupré equation.", "method": "r²SCAN+rVV10 with PAW at 450 eV, in the DFT code. The learned potential PET-MAD searched for the face's reconstruction and the film's placing, and DFT relaxed the lowest that it found, with the ceramic's lower half held and the film's outer layers rigid. There is no dipole correction. Each material's crystal and surface energy, and an insulator's band edges, were calculated once beforehand, and aren't among this design's timed runs.", "check_against_measurements": {"summary": "The work of adhesion was compared with published wetting, mostly read at second hand (Samsonov 1980, Xiao 1996, Nicholas 1998, Frage 2002, and others). Nearly all is of liquid drops, whose works were divided by 0.78, the median ratio of the liquids' measured tensions to the calculated surface energies. Only six pairs on these crystals were scored, too few for a verdict. Changes between Ag, Cu, Co and Ni on TiN were 0.89 J/m² off, against 1.68 for predicting none. The one change of substrate was 2.7 J/m² off, against a single doubtful angle for Co on ZrN, so the least change is supported only for a change of metal. On TiN and TiC, Ag, Cu, Co and Sn came out 0.5 to 1.2 J/m² too high. Pairs that reacted in the laboratory or were disputed were left out, though some are allowed here, such as Co on TiC. The angle was not scored, and the height is unchecked. Those six are all on the rock salt structure. Two that were found later, Cu on Mo₂C and Ag on Ti₂SnC, were missed by 0.1 and 0.2 J/m². The second was calculated to wet fully, so its value is just twice silver's surface energy. The other structures are unchecked, as are films of Sb, Bi and compounds.", "properties": {"work of adhesion": {"bar": "missed, with an error in a change of 1.30 J/m² where at most 0.45 was allowed, on 4 independent changes where 8 were needed", "least_change_taken_as_resolved": "1.5 J/m²"}}}, "warnings": ["The pair was screened for reactions by a potential with no spin, which can miss this metal's."], "work_of_adhesion_J_per_m2": 3.52, "work_to_part_J_per_m2": 3.52, "work_to_part_before_sides_relax_J_per_m2": 4.16, "work_to_part_by_PET_MAD_J_per_m2": 3.33, "contact_angle_degrees": 65, "metal_surface_energy_J_per_m2": 2.47, "ceramic_surface_energy_mean_of_both_faces_J_per_m2": 3.06, "first_layer_above_highest_ceramic_atom_angstrom": 2.07, "first_layer_to_nearest_ceramic_atom": {"Ni–Zr": {"least_angstrom": 2.4, "mean_angstrom": 2.66}, "Ni–N": {"least_angstrom": 1.98, "mean_angstrom": 2.7}}, "in_the_top_angstrom_of_a_cell_of_the_bare_face": "1 N and 1 Zr", "area_angstrom2": 88.9, "film_principal_strains": [0.0201, -0.0149], "angle_as_laid_between_film_shortest_in_plane_bond_and_face_shortest_repeat_degrees": 19.5, "k_mesh": [4, 2, 1], "structure_relaxed_by_PET_MAD": {"cell_angstrom": [[6.473, 0.0, 0.0], [0.0, 13.731, 0.0], [0.0, 0.0, 27.13]], "elements": ["Zr", "Zr", "Zr", "Zr", "Zr", "Zr", "N", "N", "N", "N", "N", "N", "Zr", "Zr", "Zr", "Zr", "Zr", "Zr", "N", "N", "N", "N", "N", "N", "Zr", "Zr", "Zr", "Zr", "Zr", "Zr", "N", "N", "N", "N", "N", "N", "Zr", "Zr", "Zr", "Zr", "Zr", "Zr", "N", "N", "N", "N", "N", "N", "Zr", "Zr", "Zr", "Zr", "Zr", "Zr", "N", "N", "N", "N", "N", "N", "Zr", "Zr", "Zr", "Zr", "Zr", "Zr", "N", "N", "N", "N", "N", "N", "Ni", "Ni", "Ni", "Ni", "Ni", "Ni", "Ni", "Ni", "Ni", "Ni", "Ni", "Ni", "Ni", "Ni", "Ni", "Ni", "Ni", "Ni", "Ni", "Ni", "Ni", "Ni", "Ni", "Ni", "Ni", "Ni", "Ni", "Ni", "Ni", "Ni", "Ni", "Ni", "Ni", "Ni", "Ni", "Ni", "Ni", "Ni", "Ni", "Ni", "Ni", "Ni", "Ni", "Ni", "Ni", "Ni", "Ni", "Ni", "Ni", "Ni", "Ni", "Ni", "Ni", "Ni", "Ni", "Ni", "Ni", "Ni", "Ni", "Ni", "Ni", "Ni", "Ni", "Ni", "Ni", "Ni", "Ni", "Ni"], "positions_angstrom": [[1.619, 2.29, 5.529], [1.619, 6.868, 5.529], [1.619, 11.445, 5.529], [4.856, 2.29, 5.529], [4.856, 6.868, 5.529], [4.856, 11.445, 5.529], [1.619, 0.0, 5.5], [1.619, 4.578, 5.5], [1.619, 9.155, 5.5], [4.856, 0.0, 5.5], [4.856, 4.578, 5.5], [4.856, 9.155, 5.5], [0.001, 0.001, 6.931], [0.001, 4.578, 6.931], [0.001, 9.156, 6.931], [3.238, 0.001, 6.931], [3.238, 4.578, 6.931], [3.238, 9.156, 6.931], [0.001, 2.29, 6.994], [0.001, 6.867, 6.994], [0.001, 11.444, 6.994], [3.237, 2.29, 6.994], [3.237, 6.867, 6.994], [3.237, 11.444, 6.994], [1.618, 2.289, 8.634], [1.618, 6.866, 8.634], [1.618, 11.443, 8.634], [4.855, 2.289, 8.634], [4.855, 6.866, 8.634], [4.855, 11.443, 8.634], [1.618, 0.0, 8.634], [1.618, 4.577, 8.634], [1.618, 9.154, 8.634], [4.855, 0.0, 8.634], [4.855, 4.577, 8.634], [4.855, 9.154, 8.634], [-0.009, 0.007, 10.264], [0.001, 4.579, 10.269], [-0.004, 9.158, 10.254], [3.23, 0.004, 10.268], [3.24, 4.576, 10.267], [3.236, 9.153, 10.253], [0.009, 2.293, 10.278], [0.022, 6.869, 10.275], [-0.013, 11.446, 10.271], [3.224, 2.287, 10.278], [3.247, 6.865, 10.272], [3.216, 11.442, 10.274], [1.612, 2.292, 11.978], [1.65, 6.867, 11.952], [1.576, 11.446, 11.947], [4.847, 2.292, 11.93], [4.887, 6.864, 11.922], [4.812, 11.45, 11.925], [1.61, -0.001, 11.947], [1.622, 4.58, 11.949], [1.615, 9.154, 11.934], [4.839, -0.004, 11.949], [4.863, 4.582, 11.954], [4.854, 9.155, 11.922], [-0.012, 0.024, 13.533], [0.019, 4.62, 13.559], [-0.025, 9.156, 13.522], [3.212, -0.038, 13.563], [3.236, 4.56, 13.538], [3.258, 9.147, 13.513], [-0.03, 2.342, 13.386], [0.041, 6.933, 13.399], [-0.034, 11.471, 13.352], [3.256, 2.233, 13.391], [3.28, 6.838, 13.366], [3.187, 11.378, 13.398], [7.186, 9.982, 15.744], [11.291, 9.157, 15.648], [8.912, 8.376, 15.729], [7.534, 12.412, 15.66], [11.891, 11.522, 15.005], [9.481, 10.944, 15.409], [7.877, 14.785, 15.648], [5.509, 13.943, 15.748], [9.774, 13.262, 15.903], [8.223, 17.264, 15.638], [6.022, 16.309, 15.31], [10.092, 15.718, 15.331], [8.547, 19.619, 15.661], [6.317, 18.775, 15.888], [10.586, 18.064, 15.775], [6.631, 21.108, 15.417], [10.676, 20.505, 15.099], [8.511, 9.679, 17.67], [6.202, 8.85, 17.626], [10.381, 8.041, 17.602], [8.847, 12.056, 17.673], [6.538, 11.296, 17.614], [10.766, 10.498, 17.549], [9.216, 14.57, 17.694], [6.958, 13.714, 17.658], [11.168, 12.864, 17.7], [9.605, 16.926, 17.627], [7.288, 16.133, 17.6], [11.476, 15.358, 17.552], [9.998, 19.398, 17.627], [7.745, 18.543, 17.699], [5.426, 17.704, 17.719], [8.046, 20.969, 17.645], [5.756, 20.216, 17.617], [9.855, 9.366, 19.629], [7.57, 8.559, 19.629], [5.286, 7.751, 19.629], [10.236, 11.79, 19.629], [7.951, 10.982, 19.629], [5.666, 10.174, 19.629], [10.616, 14.213, 19.629], [8.332, 13.405, 19.629], [6.047, 12.597, 19.629], [10.997, 16.636, 19.629], [8.713, 15.828, 19.629], [6.428, 15.02, 19.629], [11.378, 19.059, 19.629], [9.093, 18.252, 19.629], [6.809, 17.444, 19.629], [9.474, 20.675, 19.629], [7.19, 19.867, 19.629], [7.063, 9.905, 21.63], [11.251, 9.097, 21.63], [8.966, 8.29, 21.63], [7.443, 12.328, 21.63], [11.632, 11.52, 21.63], [9.347, 10.713, 21.63], [7.824, 14.751, 21.63], [5.54, 13.944, 21.63], [9.728, 13.136, 21.63], [8.205, 17.174, 21.63], [5.92, 16.367, 21.63], [10.109, 15.559, 21.63], [8.586, 19.598, 21.63], [6.301, 18.79, 21.63], [10.49, 17.982, 21.63], [6.682, 21.213, 21.63], [10.87, 20.405, 21.63]]}, "structure_relaxed_by_DFT": {"cell_angstrom": [[6.473, 0.0, 0.0], [0.0, 13.731, 0.0], [0.0, 0.0, 27.13]], "elements": ["Zr", "Zr", "Zr", "Zr", "Zr", "Zr", "N", "N", "N", "N", "N", "N", "Zr", "Zr", "Zr", "Zr", "Zr", "Zr", "N", "N", "N", "N", "N", "N", "Zr", "Zr", "Zr", "Zr", "Zr", "Zr", "N", "N", "N", "N", "N", "N", "Zr", "Zr", "Zr", "Zr", "Zr", "Zr", "N", "N", "N", "N", "N", "N", "Zr", "Zr", "Zr", "Zr", "Zr", "Zr", "N", "N", "N", "N", "N", "N", "Zr", "Zr", "Zr", "Zr", "Zr", "Zr", "N", "N", "N", "N", "N", "N", "Ni", "Ni", "Ni", "Ni", "Ni", "Ni", "Ni", "Ni", "Ni", "Ni", "Ni", "Ni", "Ni", "Ni", "Ni", "Ni", "Ni", "Ni", "Ni", "Ni", "Ni", "Ni", "Ni", "Ni", "Ni", "Ni", "Ni", "Ni", "Ni", "Ni", "Ni", "Ni", "Ni", "Ni", "Ni", "Ni", "Ni", "Ni", "Ni", "Ni", "Ni", "Ni", "Ni", "Ni", "Ni", "Ni", "Ni", "Ni", "Ni", "Ni", "Ni", "Ni", "Ni", "Ni", "Ni", "Ni", "Ni", "Ni", "Ni", "Ni", "Ni", "Ni", "Ni", "Ni", "Ni", "Ni", "Ni", "Ni"], "positions_angstrom": [[1.619, 2.29, 5.529], [1.619, 6.868, 5.529], [1.619, 11.445, 5.529], [4.856, 2.29, 5.529], [4.856, 6.868, 5.529], [4.856, 11.445, 5.529], [1.619, 0.0, 5.5], [1.619, 4.578, 5.5], [1.619, 9.155, 5.5], [4.856, 0.0, 5.5], [4.856, 4.578, 5.5], [4.856, 9.155, 5.5], [0.001, 0.001, 6.931], [0.001, 4.578, 6.931], [0.001, 9.156, 6.931], [3.238, 0.001, 6.931], [3.238, 4.578, 6.931], [3.238, 9.156, 6.931], [0.001, 2.29, 6.994], [0.001, 6.867, 6.994], [0.001, 11.444, 6.994], [3.237, 2.29, 6.994], [3.237, 6.867, 6.994], [3.237, 11.444, 6.994], [1.618, 2.289, 8.634], [1.618, 6.866, 8.634], [1.618, 11.443, 8.634], [4.855, 2.289, 8.634], [4.855, 6.866, 8.634], [4.855, 11.443, 8.634], [1.618, 0.0, 8.634], [1.618, 4.577, 8.634], [1.618, 9.154, 8.634], [4.855, 0.0, 8.634], [4.855, 4.577, 8.634], [4.855, 9.154, 8.634], [-0.004, 0.002, 10.279], [0.008, 4.58, 10.28], [0.0, 9.154, 10.275], [3.23, -0.004, 10.277], [3.24, 4.573, 10.28], [3.236, 9.152, 10.27], [0.002, 2.294, 10.27], [0.02, 6.87, 10.273], [-0.011, 11.444, 10.268], [3.231, 2.282, 10.272], [3.249, 6.862, 10.27], [3.215, 11.437, 10.272], [1.616, 2.286, 11.943], [1.657, 6.859, 11.946], [1.581, 11.445, 11.944], [4.852, 2.289, 11.919], [4.893, 6.854, 11.924], [4.819, 11.452, 11.915], [1.61, -0.004, 11.914], [1.627, 4.577, 11.913], [1.619, 9.153, 11.908], [4.847, 0.001, 11.916], [4.863, 4.574, 11.918], [4.858, 9.152, 11.894], [-0.01, 0.035, 13.497], [0.022, 4.599, 13.493], [-0.015, 9.166, 13.473], [3.218, -0.026, 13.499], [3.242, 4.539, 13.499], [3.262, 9.138, 13.464], [-0.015, 2.33, 13.369], [0.042, 6.932, 13.388], [-0.037, 11.475, 13.355], [3.248, 2.245, 13.372], [3.278, 6.832, 13.367], [3.2, 11.38, 13.391], [7.142, 9.944, 15.75], [11.284, 9.149, 15.659], [8.944, 8.386, 15.738], [7.514, 12.385, 15.667], [11.839, 11.519, 15.023], [9.419, 10.887, 15.424], [7.877, 14.766, 15.671], [5.5, 13.948, 15.737], [9.774, 13.225, 15.852], [8.234, 17.272, 15.667], [6.023, 16.316, 15.329], [10.087, 15.704, 15.346], [8.589, 19.624, 15.672], [6.33, 18.79, 15.84], [10.595, 18.065, 15.764], [6.683, 21.132, 15.43], [10.736, 20.506, 15.107], [8.494, 9.686, 17.672], [6.188, 8.842, 17.644], [10.373, 8.044, 17.623], [8.848, 12.078, 17.673], [6.554, 11.296, 17.633], [10.77, 10.503, 17.554], [9.227, 14.55, 17.682], [6.943, 13.706, 17.67], [11.156, 12.872, 17.696], [9.622, 16.93, 17.637], [7.321, 16.123, 17.616], [11.498, 15.353, 17.566], [9.981, 19.38, 17.648], [7.724, 18.549, 17.702], [5.442, 17.711, 17.705], [8.054, 20.97, 17.645], [5.749, 20.2, 17.608], [9.851, 9.374, 19.64], [7.567, 8.566, 19.64], [5.282, 7.758, 19.64], [10.232, 11.797, 19.64], [7.948, 10.989, 19.64], [5.663, 10.182, 19.64], [10.613, 14.22, 19.64], [8.328, 13.413, 19.64], [6.044, 12.605, 19.64], [10.994, 16.644, 19.64], [8.709, 15.836, 19.64], [6.424, 15.028, 19.64], [11.374, 19.067, 19.64], [9.09, 18.259, 19.64], [6.805, 17.451, 19.64], [9.471, 20.682, 19.64], [7.186, 19.874, 19.64], [7.059, 9.912, 21.641], [11.248, 9.105, 21.641], [8.963, 8.297, 21.641], [7.44, 12.336, 21.641], [11.628, 11.528, 21.641], [9.344, 10.72, 21.641], [7.821, 14.759, 21.641], [5.536, 13.951, 21.641], [9.724, 13.143, 21.641], [8.201, 17.182, 21.641], [5.917, 16.374, 21.641], [10.105, 15.567, 21.641], [8.582, 19.605, 21.641], [6.298, 18.798, 21.641], [10.486, 17.99, 21.641], [6.678, 21.221, 21.641], [10.867, 20.413, 21.641]]}, "run_times": ["search of a film's placings with PET-MAD (140 atoms): 101 s on 16 vCPUs (AMD EPYC).", "r²SCAN+rVV10 relaxation of a slab (140 atoms): 414 s on 60 vCPUs (AMD EPYC).", "r²SCAN+rVV10 relaxation of a slab, 4 runs (68 to 72 atoms): 72 to 1,486 s each on 16 vCPUs (AMD EPYC, Intel Xeon)."]}